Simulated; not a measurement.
{"formula": "Ca3Au7Sn2Ge2", "space_group": "Imm2", "property": "Mössbauer parameters", "of": {"nucleus": "119Sn"}, "method": {"name": "r²SCAN", "program": "dft", "known_error": "In our tests its isomer shifts missed 27 measured ones by 0.12 mm/s on average, and its splittings were typically a quarter off, and too large for tin(II)."}, "notes": ["The parameters are for atoms at rest. Velocities are for the γ ray of 23.87 keV. The splitting has the sign of eQVzz, for the excited level's tabulated quadrupole moment Q of −132 mb (Stone, IAEA, INDC(NDS)-0833, 2021).", "The isomer shift is against CaSnO₃ or SnO₂, from the density at the nucleus by a straight line that is fitted to the measured shifts of 27 sites. How well it ranks similar crystals hasn't been tested.", "Spin–orbit coupling is left out, which can move the gradients at and beside Au and Sn. In our tests it moved some heavy elements' by next to nothing, and Bi's in Bi₂Se₃ by over half."], "values": {"sites": {"Sn": {"isomer_shift_mm_per_s": 1.97, "quadrupole_splitting_mm_per_s": -0.91, "Vzz_1e21_V_per_m2": 10.2, "asymmetry": 0.71, "Vzz_axis": "at 30° to its shortest bond (to Ge)"}}}, "structure": {"cell": {"a": 4.474, "b": 13.111, "c": 10.081}, "sites": [["Ca", "2a", 0, 0, 0], ["Ca", "4d", 0, 0.3071, 0.031], ["Au", "2a", 0, 0, 0.5315], ["Au", "2b", 0, 0.5, 0.2138], ["Au", "2b", 0, 0.5, 0.8439], ["Au", "4d", 0, 0.1376, 0.7604], ["Au", "4d", 0, 0.3492, 0.6271], ["Sn", "4d", 0, 0.1303, 0.292], ["Ge", "4d", 0, 0.3287, 0.3785]], "relaxed_in": "r²SCAN", "starting_structure": "a calculated one, made by putting other elements into a structure from the Materials Project or the Crystallography Open Database and relaxing it with the learned potential PET-OMat"}, "ground_state": {"method": "r²SCAN", "program": "dft", "energy_above_hull_meV_per_atom": 11, "magnetic_order": "none"}, "notes_on_the_results": {"notes": ["By Löwdin's projections, Sn's valence shell holds 1.51 s and 3.02 p electrons, of which the p orbital along the axis of Vzz holds 0.86 electrons, and the two across it 1.08 each on average. These counts move charge from anions to cations, so they compare only between sites with like neighbours, and to about 0.03 electron. In our tests such counts followed large changes of a gradient, but not always those of about 10%. In a few test crystals an s electron was worth about +3.6 mm/s of shift, and a p electron −0.4."]}, "run_times": {"this_property": ["r²SCAN single point with electric field gradients, 2 runs (14 atoms): 20 s (288 k-points) and 35 s (675 k-points) on 16 vCPUs (AMD EPYC).", "r²SCAN single point (14 atoms, 288 k-points): 28 s on 16 vCPUs (AMD EPYC).", "Together these used 22 vCPU-minutes."]}}